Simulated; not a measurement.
{"formula": "V3Si", "space_group": "Pm-3n", "property": "dilute substitutional solute", "of": {"solute": "P"}, "method": {"name": "r²SCAN supercell, relaxed in a fixed cell and corrected for its strain", "program": "dft", "known_error": "In pure non-magnetic metals, plain r²SCAN missed 22 measured heats of solution by 0.13 eV on average and up to 0.5, 32 changes of volume by 0.6 Å³ and up to 3.8, with transition metals' the worst, and 18 bindings with a vacancy by 0.07 eV and up to 0.2, and all three heats at saturation were 0.3 to 0.7 eV too high; no compound was checked; no magnet was checked in this functional."}, "notes": ["One atom of P took the place of one of Si or V in a ferromagnetic supercell of 64 atoms that repeats every 9.4 Å, and the atoms were relaxed in the fixed cell. Each of two unlike sites was calculated."], "caution": "The crystal's structure or ground state is in some doubt; see the notes after the results.", "structure": {"cell": {"a": 4.677}, "sites": [["V", "6c", 0.25, 0, 0.5], ["Si", "2a", 0, 0, 0]], "relaxed_in": "r²SCAN", "starting_structure": "a measured one from the Crystallography Open Database"}, "values": {"replaces": "Si", "heat_of_solution_from_its_element_eV": -2.69, "chemical_potential_of_the_replaced_atom_for_that_heat_from_its_element_eV": -1.87, "heat_of_solution_at_saturation_eV": 0.09, "change_of_volume_Å3_per_solute_atom": -2.4}, "ground_state": {"method": "r²SCAN", "program": "dft", "energy_above_hull_meV_per_atom": 0, "magnetic_order": "ferromagnetic", "kind_of_order_is_decided_in_this_method": false}, "notes_on_the_results": {"notes": ["Its heat of solution on Si is −2.69 eV, counted from black P (space group Cmce; measured enthalpies usually start from red P or else from white P, which lies higher), so dissolving it gives off heat. That is for the growth of the host that favours the solute most, with a chemical potential, counted from the element at 0 K, of −1.87 eV for Si, in equilibrium with solid V₁₃Si₃ from our own calculations. The heat would be −0.44 eV on V, in the growth that favours each. So those differences needn't be site preferences. The P prefers the site of Si to that of V by 2.49 eV where the host is grown poorest in Si, and the site of Si to that of V by 1.57 eV where it is poorest in V. At saturation the heat on Si is 0.09 eV, with chemical potentials, counted from the elements at 0 K, of −2.09 eV for P and −1.19 eV for Si, in equilibrium with solid V₃P from the Materials Project. The higher the heat at saturation, the less dissolves.", "With the P on Si, relaxing moves the nearest atoms: 12 V by 0.02 Å inwards. The P stays on the site, and as nearest neighbours has 12 V at 2.59 Å. By the cell's stress and the host's bulk modulus, each atom of P would shrink the crystal by 2.4 Å³, or 19% of a mean atom's volume. The P has next to no moment. It changes the crystal's net moment by −1.94 μB.", "On V the P would change the volume by −0.8 Å³, and has 2 V at 2.31 Å and 4 Si at 2.74 Å.", "No site between the atoms was calculated. Each cell was relaxed again after the P had been pushed 0.3 Å off its place, so that no symmetry could hold it. That gained no more than 0.02 eV. A lower form may still have been missed. Zero-point motion and the entropy of vibrations are left out.", "The remaining notes are on the crystal's structure and ground state.", "The magnetic order is undecided, since the lowest states are too close to rank with confidence. DFT often gives a metal weak moments that the real one lacks, so this one's may not be real."]}, "run_times": {"this_property": ["Choice of a supercell: 6 s on 16 vCPUs (AMD EPYC).", "r²SCAN single point (8 atoms, 2,048 k-points, spin-polarised): 15 s on 4 vCPUs (AMD EPYC).", "r²SCAN single point, 2 runs (8 atoms, 2,048 k-points, spin-polarised): 19 to 21 s each on 4 vCPUs (AMD EPYC).", "r²SCAN single point, 2 runs (64 atoms, 256 k-points): 83 s (spin-polarised) and 92 s on 16 vCPUs (AMD EPYC).", "r²SCAN relaxation in a fixed cell, 7 runs (64 atoms, 3×3×3 k-mesh): from 31 s to 3.6 min (both of those: spin-polarised, 5 steps) on 16 vCPUs (AMD EPYC), summing to 12 min.", "Together these used 4.1 vCPU-hours.", "Its runs, timed or not, include those on the perfect crystal, but not any shared ones behind its elements' energies and its competing phases."]}}